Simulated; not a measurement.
{"formula": "AgMg3Cl8", "space_group": "C2/m", "property": "magnetic ordering temperature, exchange couplings and magnons", "method": {"name": "r²SCAN+rVV10 fit to collinear orders' energies, with a classical Monte Carlo", "program": "The DFT code and UppASD 6.0.2", "known_error": "Our tests had too few crystals with such spins to give its error."}, "notes": ["These values belong to the calculated collinear order, which may well not be the real one, and another order would have others.", "The couplings are from the energies of collinear orders, with the relaxed crystal held. 15 runs were made, in cells of up to 48 atoms. The k-meshes have 16 to 36 points.", "The Curie–Weiss temperature is much rougher than an ordering temperature, and can have the wrong sign where couplings compete.", "A coupling's neighbours are the number of such pairs that an atom of its first site has, on average.", "With the same couplings, quantum spins S would have mean-field and Curie–Weiss temperatures (S + 1)/S times as large as these classical ones.", "The remaining notes are on the crystal's structure and ground state.", "Without a U, the gap in r²SCAN+rVV10 of a compound with moments on an open d shell can be several times too narrow.", "r²SCAN+rVV10 can choose the wrong magnetic order, or give one to a crystal that really has none."], "caution": "Some of these results are doubtful; see the notes after them.", "structure": {"cell": {"a": 12.928, "b": 7.194, "c": 7.126, "beta": 125.44}, "sites": [["Ag", "2a", 0, 0, 0], ["Mg", "2b", 0, 0.5, 0], ["Mg", "4e", 0.25, 0.25, 0], ["Cl", "4i", 0.2662, 0, 0.2484], ["Cl", "4i", 0.261, 0, 0.7645], ["Cl", "8j", 0.0074, 0.2482, 0.7649]], "relaxed_in": "r²SCAN+rVV10", "starting_structure": "a calculated one from the Alexandria database"}, "values": {"neel_temperature_K": null, "mean_field_temperature_K": null, "curie_weiss_temperature_K": -14, "model_keeps_the_order": null, "magnon_bandwidth_meV": null, "mean_spins_with_what_they_induce_μB": {"Ag": 1.0}, "chief_couplings": [{"pair": "Ag–Ag", "distance_Å": 7.13, "neighbours": 2, "spins": "opposed", "J_meV": -1.43}, {"pair": "Ag–Ag", "distance_Å": 7.19, "neighbours": 2, "spins": "opposed", "J_meV": -3.03}, {"pair": "Ag–Ag", "distance_Å": 7.22, "neighbours": 2, "spins": "opposed", "J_meV": 0.41}, {"pair": "Ag–Ag", "distance_Å": 7.4, "neighbours": 2, "spins": "parallel", "J_meV": 1.16}, {"pair": "Ag–Ag", "distance_Å": 7.4, "neighbours": 2, "spins": "opposed", "J_meV": 1.12}]}, "ground_state": {"method": "r²SCAN+rVV10", "program": "dft", "energy_above_hull_meV_per_atom": 18, "magnetic_order": "antiferromagnetic"}, "notes_on_the_results": {"notes": ["They are fitted to E = −Σ J e·e over pairs of unit vectors, so a positive J favours parallel spins. There are 6 couplings, out to 7.4 Å, which take in those of longer bonds. Of the couplings, 1 is too small to tell from none, and taken as none. The fit misses the energies by 0.37 meV per spin, where those energies span 12 meV per spin. So large a misfit could hide weak couplings that matter, so the results are rough. Divalent silver is like divalent copper, for which KCuF₃ came out over four times too warm, and it has hardly been tested here.", "All of one atom's couplings add up to: Ag +8.19 meV. In such a sum each counts as positive where it favours this order. In the model, parallel spins lie 5.9 meV per spin above this order, with the structure held.", "Cooled in UppASD, the model ends in a spiral or canted state, 0.74 meV per spin below this order. That gain is 15.3% of the cooled state's energy. In that state the Ag–Ag pairs at 7.40 Å that are parallel in this order have a mean cosine of −0.90, and the Ag–Ag pairs at 7.40 Å that are opposed in this order have a mean cosine of +0.94. The gain is under twice what the fit misses its own energies by, so it doesn't show which state is really lower.", "In a classical Monte Carlo (UppASD) the cooled state orders at 21 K, against 37 K in mean field. Since that state isn't the collinear order that was calculated, neither of its temperatures is given as a value. In one direction the order has next to no stiffness, so the Monte Carlo's figure depends much on the shape of the sample that was simulated, and isn't given as a value.", "The remaining notes are on the crystal's structure and ground state.", "Against the structure on which the magnetic orders were first compared, the lowest one's relaxation strains the crystal by up to 2.2% and shifts atoms by up to 0.12 Å."]}, "run_times": {"this_property": ["r²SCAN+rVV10 single point, 15 runs (spin-polarised): from 22 s (24 atoms, 36 k-points) to 53 s (48 atoms, 3×3×3 k-mesh) on 16 vCPUs (Intel Xeon), summing to 9.5 min.", "UppASD, classical Heisenberg Monte Carlo temperature scan with the model's ground state (2 spins and 10 couplings per cell, supercells of some thousands of spins): 74 s on 16 vCPUs (Intel Xeon).", "Together these used 2.9 vCPU-hours."]}}